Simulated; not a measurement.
{"formula": "Rh2SiAs", "space_group": "Pmn2_1", "property": "Bader charges", "method": {"name": "r²SCAN, with Bader's analysis of the density", "program": "our DFT code", "known_error": "In our tests on over 100 crystals, our DFT code's and VASP's mean charges of an element differed by 0.01 e in the median, and by about 0.3 e at most, in perchlorates, where our DFT code's match a calculation with all the electrons."}, "notes": ["Sites are numbered by element in the order of the structure's list, and are given only where an element's atoms differ by 0.05 e or more.", "A Bader charge is not an oxidation state: in a salt it's usually smaller, and in an alloy it also counts how the atoms share the space.", "Our own script averages the atoms' charges, and gives any maximum of the density on a bond between two like atoms of a non-metal or metalloid to those atoms.", "Electrons between the atoms, as in an electride, count as an atom's unless the density has a maximum there."], "values": {"mean_charges_e": {"Rh": -0.46, "Si": 0.83, "As": 0.08}, "charges_of_unlike_sites_e": {"Rh1": -0.36, "Rh2": -0.55}, "mean_basin_volumes_Å3": {"Rh": 16.1, "Si": 11.4, "As": 15.2}}, "structure": {"cell": {"a": 3.508, "b": 5.496, "c": 6.099}, "sites": [["Rh", "2a", 0, 0.2471, 0], ["Rh", "2a", 0, 0.7556, 0.1006], ["Si", "2a", 0, 0.0563, 0.3847], ["As", "2a", 0, 0.5702, 0.7261]], "relaxed_in": "r²SCAN", "starting_structure": "a calculated one from the Open Quantum Materials Database"}, "ground_state": {"method": "r²SCAN", "program": "our DFT code", "energy_above_hull_meV_per_atom": 40, "magnetic_order": "none"}, "run_times": {"this_property": ["Our DFT code, r²SCAN single point with Bader charges (8 atoms, 756 k-points): 65 s on 4 vCPUs (Intel Xeon)."]}}